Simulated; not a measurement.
{"material": "CuZn(110) on LaB₆(111) (calcium hexaboride structure)", "family": "metal films on borides", "design": {"metal": "CuZn(110)", "substrate": "LaB6(111)"}, "interface": "CuZn(110) on LaB₆(111) (calcium hexaboride structure)", "metal_structure": "caesium chloride", "model": "A clean film on a clean face, at 0 K. It is strained to a common cell with at least six of its atoms to a layer, and never to a smaller one or a multiple of that, even where the two lattices match, so it usually meets the face at many different sites. The work of adhesion is the work to part them, or twice the metal's surface energy if that is less. The contact angle follows from it by the Young–Dupré equation.", "method": "r²SCAN+rVV10 with PAW at 450 eV, in the DFT code. The learned potential PET-MAD searched for the face's reconstruction and the film's placing, and DFT relaxed the lowest that it found, with the ceramic's lower half held and the film's outer layers rigid. There is no dipole correction. Each material's crystal and surface energy, and an insulator's band edges, were calculated once beforehand, and aren't among this design's timed runs.", "check_against_measurements": {"summary": "The work of adhesion was compared with published wetting, mostly read at second hand (Samsonov 1973, Passerone 2006 and 2007, and others). Nearly all is of liquid drops, whose works were divided by 0.78, the median ratio of the liquids' measured tensions to the calculated surface energies. On 18 pairs, changes were 1.21 J/m² off, against 1.36 for predicting none. All 18 were calculated to wet fully, though 13 were measured at over 90°, perhaps on oxidised faces. Each value is then twice the metal's surface energy, whatever the substrate. With one disputed pair, Cu on TiB₂, the method is no better than predicting no change. The height is unchecked. Those pairs are all on TiB₂, ZrB₂ and HfB₂, so the other borides are unchecked, as are films of Sb, Bi and compounds.", "properties": {"work of adhesion": {"bar": "missed, with an error in a change of 1.21 J/m² where at most 0.45 was allowed, and 55% of signs right where 80% were needed", "least_change_taken_as_resolved": "1.3 J/m²"}}}, "warnings": ["The film is perfectly ordered, and none of its elements is let gather at a face. Its contact angle is only formal."], "work_of_adhesion_J_per_m2": 1.67, "work_to_part_J_per_m2": 1.67, "work_to_part_before_sides_relax_J_per_m2": 2.19, "work_to_part_by_PET_MAD_J_per_m2": 1.31, "given_back_as_sides_relax_J_per_m2": {"film": 0.22, "ceramic": 0.31}, "contact_angle_degrees": 88, "metal_surface_energy_J_per_m2": 1.61, "ceramic_surface_energy_mean_of_both_faces_J_per_m2": 1.83, "first_layer_above_highest_ceramic_atom_angstrom": 1.8, "first_layer_to_nearest_ceramic_atom": {"Cu–B": {"least_angstrom": 2.1, "mean_angstrom": 2.53, "film_atoms": 10, "film_atoms_near_the_least": 7, "near_means_within_angstrom": 0.35}, "Cu–La": {"least_angstrom": 2.95, "mean_angstrom": 3.36, "film_atoms": 10, "film_atoms_near_the_least": 4, "near_means_within_angstrom": 0.35}, "Zn–B": {"least_angstrom": 2.2, "mean_angstrom": 2.44, "film_atoms": 10, "film_atoms_near_the_least": 8, "near_means_within_angstrom": 0.35}, "Zn–La": {"least_angstrom": 3.11, "mean_angstrom": 3.36, "film_atoms": 10, "film_atoms_near_the_least": 8, "near_means_within_angstrom": 0.35}}, "in_the_top_angstrom_of_a_cell_of_the_bare_face": "6 B and 1 La", "area_angstrom2": 119.1, "film_principal_strains": [0.0089, -0.0115], "angle_as_laid_between_film_shortest_in_plane_bond_and_face_shortest_repeat_degrees": 5.8, "k_mesh": [4, 2, 1], "crystals": ["LaB₆ is indexed in Pm-3m, with a = 4.147 Å, as DFT relaxed it. It started from the Crystallography Open Database's entry 2104747, which PET-MAD relaxed first.", "CuZn is indexed in Pm-3m, with a = 2.906 Å, as DFT relaxed it. It started from the Crystallography Open Database's entry 9008814, which PET-MAD relaxed first."], "structure_relaxed_by_PET_MAD": {"cell_angstrom": [[5.864, 0.0, 0.0], [-0.0, 20.315, 0.0], [0.0, 0.0, 27.249]], "elements": ["B", "B", "B", "B", "B", "B", "B", "B", "B", "B", "B", "B", "La", "La", "La", "La", "B", "B", "B", "B", "B", "B", "B", "B", "B", "B", "B", "B", "B", "B", "B", "B", "B", "B", "B", "B", "B", "B", "B", "B", "La", "La", "La", "La", "B", "B", "B", "B", "B", "B", "B", "B", "B", "B", "B", "B", "B", "B", "B", "B", "B", "B", "B", "B", "B", "B", "B", "B", "La", "La", "La", "La", "B", "B", "B", "B", "B", "B", "B", "B", "B", "B", "B", "B", "B", "B", "B", "B", "B", "B", "B", "B", "B", "B", "B", "B", "La", "La", "La", "La", "B", "B", "B", "B", "B", "B", "B", "B", "B", "B", "B", "B", "Zn", "Zn", "Zn", "Zn", "Zn", "Zn", "Zn", "Zn", "Zn", "Zn", "Cu", "Cu", "Cu", "Cu", "Cu", "Cu", "Cu", "Cu", "Cu", "Cu", "Zn", "Zn", "Zn", "Zn", "Zn", "Zn", "Zn", "Zn", "Zn", "Zn", "Cu", "Cu", "Cu", "Cu", "Cu", "Cu", "Cu", "Cu", "Cu", "Cu", "Zn", "Zn", "Zn", "Zn", "Zn", "Zn", "Zn", "Zn", "Zn", "Zn", "Cu", "Cu", "Cu", "Cu", "Cu", "Cu", "Cu", "Cu", "Cu", "Cu", "Zn", "Zn", "Zn", "Zn", "Zn", "Zn", "Zn", "Zn", "Zn", "Zn", "Cu", "Cu", "Cu", "Cu", "Cu", "Cu", "Cu", "Cu", "Cu", "Cu"], "positions_angstrom": [[3.741, 14.77, 5.5], [0.809, 19.849, 5.5], [3.741, 4.613, 5.5], [0.809, 9.692, 5.5], [0.0, 11.091, 5.501], [2.933, 16.17, 5.501], [0.0, 0.933, 5.501], [2.933, 6.012, 5.501], [2.125, 14.77, 5.502], [5.057, 19.848, 5.502], [2.125, 4.612, 5.502], [5.057, 9.691, 5.502], [2.932, 11.85, 5.956], [5.864, 16.929, 5.956], [2.932, 1.693, 5.956], [5.864, 6.772, 5.956], [4.993, 14.047, 6.272], [2.061, 19.126, 6.272], [4.993, 3.889, 6.272], [2.061, 8.968, 6.272], [5.864, 12.537, 6.272], [2.932, 17.616, 6.272], [5.864, 2.379, 6.272], [2.932, 7.458, 6.272], [0.872, 14.047, 6.273], [3.804, 19.126, 6.273], [0.872, 3.889, 6.273], [3.804, 8.968, 6.273], [0.881, 13.034, 7.732], [3.814, 18.113, 7.732], [0.881, 2.876, 7.732], [3.814, 7.955, 7.732], [5.864, 14.561, 7.731], [2.932, 19.64, 7.731], [5.864, 4.404, 7.731], [2.932, 9.483, 7.731], [4.982, 13.034, 7.731], [2.05, 18.113, 7.731], [4.982, 2.877, 7.731], [2.05, 7.955, 7.731], [0.002, 10.155, 8.316], [2.934, 15.234, 8.316], [0.002, 20.313, 8.316], [2.934, 5.076, 8.316], [2.052, 12.358, 8.723], [4.984, 17.437, 8.723], [2.052, 2.201, 8.723], [4.984, 7.28, 8.723], [2.932, 10.834, 8.723], [-0.0, 15.913, 8.723], [2.932, 0.677, 8.723], [-0.0, 5.756, 8.723], [3.812, 12.358, 8.723], [0.88, 17.437, 8.723], [3.812, 2.201, 8.723], [0.88, 7.28, 8.723], [3.802, 11.345, 10.161], [0.852, 16.428, 10.182], [3.827, 1.183, 10.155], [0.894, 6.253, 10.178], [2.914, 12.878, 10.168], [-0.002, 17.941, 10.168], [2.95, 2.709, 10.17], [0.002, 7.773, 10.169], [2.049, 11.338, 10.163], [4.962, 16.43, 10.168], [2.071, 1.186, 10.156], [4.999, 6.251, 10.183], [5.862, 13.542, 10.745], [2.952, 18.614, 10.85], [5.894, 3.384, 10.862], [2.925, 8.448, 10.809], [4.975, 10.639, 11.129], [2.009, 15.771, 11.196], [5.016, 0.504, 11.145], [2.082, 5.572, 11.205], [2.878, 14.256, 11.157], [5.888, 19.288, 11.166], [2.971, 4.053, 11.204], [5.858, 9.128, 11.145], [0.868, 10.641, 11.144], [3.759, 15.78, 11.168], [0.908, 0.504, 11.139], [3.84, 5.568, 11.21], [3.77, 14.745, 12.589], [0.947, 19.808, 12.572], [3.846, 4.543, 12.707], [0.842, 9.641, 12.624], [5.831, 11.146, 12.571], [2.904, 16.286, 12.678], [5.909, 1.027, 12.567], [2.957, 6.068, 12.677], [2.031, 14.748, 12.661], [5.018, 19.807, 12.595], [2.079, 4.541, 12.661], [4.962, 9.646, 12.595], [2.891, 11.894, 12.961], [5.792, 16.845, 13.018], [3.007, 1.707, 12.913], [5.882, 6.804, 12.97], [4.98, 13.989, 13.389], [2.142, 19.235, 13.63], [5.028, 3.821, 13.757], [2.043, 8.961, 13.574], [-0.076, 12.537, 13.441], [2.965, 17.678, 13.697], [0.093, 2.315, 13.638], [2.91, 7.475, 13.594], [0.798, 13.997, 13.554], [3.854, 19.197, 13.624], [0.933, 3.812, 13.655], [3.745, 8.976, 13.497], [1.883, 14.613, 15.464], [1.724, 10.337, 15.523], [1.927, 6.408, 15.563], [1.606, 2.366, 15.578], [1.598, 18.352, 15.55], [4.65, 14.417, 15.512], [4.838, 10.55, 15.416], [4.543, 6.364, 15.755], [4.758, 2.109, 15.545], [4.816, 18.627, 15.552], [3.407, 16.603, 15.559], [3.179, 12.41, 15.866], [3.396, 8.49, 15.509], [3.357, 4.173, 15.303], [3.095, 0.088, 15.47], [0.181, 16.415, 15.922], [0.573, 12.535, 15.455], [0.257, 8.348, 15.739], [0.262, 4.574, 15.506], [0.615, 0.287, 14.643], [1.868, 16.46, 17.649], [1.686, 12.351, 17.731], [1.839, 8.363, 17.632], [1.802, 4.225, 17.509], [1.629, 0.205, 17.505], [4.587, 16.443, 17.761], [4.821, 12.407, 17.628], [4.65, 8.291, 17.699], [4.646, 4.262, 17.572], [4.758, 0.197, 17.489], [3.221, 14.354, 17.601], [3.3, 10.39, 17.561], [3.166, 6.265, 17.745], [3.222, 2.148, 17.543], [3.207, 18.583, 17.576], [0.33, 14.454, 17.59], [0.27, 10.284, 17.602], [0.36, 6.285, 17.61], [0.257, 2.293, 17.694], [0.28, 18.417, 17.693], [1.754, 14.425, 19.693], [1.754, 10.362, 19.693], [1.754, 6.299, 19.693], [1.754, 2.236, 19.693], [1.754, 18.488, 19.693], [4.686, 14.425, 19.693], [4.686, 10.362, 19.693], [4.686, 6.299, 19.693], [4.686, 2.236, 19.693], [4.686, 18.488, 19.693], [3.22, 16.456, 19.693], [3.22, 12.393, 19.693], [3.22, 8.33, 19.693], [3.22, 4.267, 19.693], [3.22, 0.204, 19.693], [0.288, 16.456, 19.693], [0.288, 12.393, 19.693], [0.288, 8.33, 19.693], [0.288, 4.267, 19.693], [0.288, 0.204, 19.693], [1.754, 16.456, 21.748], [1.754, 12.393, 21.748], [1.754, 8.33, 21.748], [1.754, 4.267, 21.748], [1.754, 0.204, 21.748], [4.686, 16.456, 21.748], [4.686, 12.393, 21.748], [4.686, 8.33, 21.748], [4.686, 4.267, 21.748], [4.686, 0.204, 21.748], [3.22, 14.425, 21.748], [3.22, 10.362, 21.748], [3.22, 6.299, 21.748], [3.22, 2.236, 21.748], [3.22, 18.488, 21.748], [0.288, 14.425, 21.748], [0.288, 10.362, 21.748], [0.288, 6.299, 21.748], [0.288, 2.236, 21.748], [0.288, 18.488, 21.748]]}, "structure_relaxed_by_DFT": {"cell_angstrom": [[5.864, 0.0, 0.0], [-0.0, 20.315, 0.0], [0.0, 0.0, 27.249]], "elements": ["B", "B", "B", "B", "B", "B", "B", "B", "B", "B", "B", "B", "La", "La", "La", "La", "B", "B", "B", "B", "B", "B", "B", "B", "B", "B", "B", "B", "B", "B", "B", "B", "B", "B", "B", "B", "B", "B", "B", "B", "La", "La", "La", "La", "B", "B", "B", "B", "B", "B", "B", "B", "B", "B", "B", "B", "B", "B", "B", "B", "B", "B", "B", "B", "B", "B", "B", "B", "La", "La", "La", "La", "B", "B", "B", "B", "B", "B", "B", "B", "B", "B", "B", "B", "B", "B", "B", "B", "B", "B", "B", "B", "B", "B", "B", "B", "La", "La", "La", "La", "B", "B", "B", "B", "B", "B", "B", "B", "B", "B", "B", "B", "Zn", "Zn", "Zn", "Zn", "Zn", "Zn", "Zn", "Zn", "Zn", "Zn", "Cu", "Cu", "Cu", "Cu", "Cu", "Cu", "Cu", "Cu", "Cu", "Cu", "Zn", "Zn", "Zn", "Zn", "Zn", "Zn", "Zn", "Zn", "Zn", "Zn", "Cu", "Cu", "Cu", "Cu", "Cu", "Cu", "Cu", "Cu", "Cu", "Cu", "Zn", "Zn", "Zn", "Zn", "Zn", "Zn", "Zn", "Zn", "Zn", "Zn", "Cu", "Cu", "Cu", "Cu", "Cu", "Cu", "Cu", "Cu", "Cu", "Cu", "Zn", "Zn", "Zn", "Zn", "Zn", "Zn", "Zn", "Zn", "Zn", "Zn", "Cu", "Cu", "Cu", "Cu", "Cu", "Cu", "Cu", "Cu", "Cu", "Cu"], "positions_angstrom": [[3.741, 14.77, 5.5], [0.809, 19.849, 5.5], [3.741, 4.613, 5.5], [0.809, 9.692, 5.5], [0.0, 11.091, 5.501], [2.933, 16.17, 5.501], [0.0, 0.933, 5.501], [2.933, 6.012, 5.501], [2.125, 14.77, 5.502], [5.057, 19.848, 5.502], [2.125, 4.612, 5.502], [5.057, 9.691, 5.502], [2.932, 11.85, 5.956], [5.864, 16.929, 5.956], [2.932, 1.693, 5.956], [5.864, 6.772, 5.956], [4.993, 14.047, 6.272], [2.061, 19.126, 6.272], [4.993, 3.889, 6.272], [2.061, 8.968, 6.272], [5.864, 12.537, 6.272], [2.932, 17.616, 6.272], [5.864, 2.379, 6.272], [2.932, 7.458, 6.272], [0.872, 14.047, 6.273], [3.804, 19.126, 6.273], [0.872, 3.889, 6.273], [3.804, 8.968, 6.273], [0.881, 13.034, 7.732], [3.814, 18.113, 7.732], [0.881, 2.876, 7.732], [3.814, 7.955, 7.732], [5.864, 14.561, 7.731], [2.932, 19.64, 7.731], [5.864, 4.404, 7.731], [2.932, 9.483, 7.731], [4.982, 13.034, 7.731], [2.05, 18.113, 7.731], [4.982, 2.877, 7.731], [2.05, 7.955, 7.731], [0.002, 10.155, 8.316], [2.934, 15.234, 8.316], [0.002, 20.313, 8.316], [2.934, 5.076, 8.316], [2.052, 12.358, 8.723], [4.984, 17.437, 8.723], [2.052, 2.201, 8.723], [4.984, 7.28, 8.723], [2.932, 10.834, 8.723], [0.0, 15.913, 8.723], [2.932, 0.677, 8.723], [0.0, 5.756, 8.723], [3.812, 12.358, 8.723], [0.88, 17.437, 8.723], [3.812, 2.201, 8.723], [0.88, 7.28, 8.723], [3.813, 11.342, 10.156], [0.866, 16.427, 10.174], [3.826, 1.179, 10.15], [0.894, 6.249, 10.167], [2.925, 12.881, 10.167], [-0.002, 17.947, 10.161], [2.944, 2.71, 10.163], [0.003, 7.772, 10.164], [2.052, 11.339, 10.162], [4.969, 16.431, 10.166], [2.064, 1.184, 10.15], [4.987, 6.249, 10.17], [5.863, 13.545, 10.648], [2.942, 18.624, 10.692], [5.877, 3.375, 10.687], [2.922, 8.453, 10.676], [4.982, 10.64, 11.112], [2.025, 15.773, 11.172], [5.013, 0.512, 11.12], [2.067, 5.57, 11.174], [2.902, 14.254, 11.142], [5.884, 19.29, 11.148], [2.959, 4.046, 11.176], [5.867, 9.124, 11.13], [0.883, 10.639, 11.131], [3.782, 15.786, 11.158], [0.896, 0.507, 11.108], [3.832, 5.565, 11.172], [3.786, 14.752, 12.585], [0.948, 19.815, 12.544], [3.838, 4.545, 12.661], [0.851, 9.636, 12.612], [5.844, 11.149, 12.548], [2.922, 16.303, 12.645], [5.903, 1.043, 12.54], [2.944, 6.068, 12.634], [2.05, 14.752, 12.643], [5.002, 19.814, 12.565], [2.058, 4.542, 12.623], [4.962, 9.646, 12.567], [2.91, 11.893, 12.934], [5.842, 16.875, 12.998], [2.975, 1.693, 12.876], [5.857, 6.797, 12.921], [5.01, 14.007, 13.386], [2.137, 19.238, 13.586], [5.011, 3.833, 13.719], [2.049, 8.955, 13.574], [-0.046, 12.552, 13.388], [2.963, 17.692, 13.679], [0.07, 2.339, 13.596], [2.918, 7.467, 13.554], [0.823, 13.99, 13.523], [3.832, 19.209, 13.579], [0.902, 3.833, 13.625], [3.744, 8.959, 13.455], [1.836, 14.602, 15.504], [1.706, 10.401, 15.566], [1.899, 6.428, 15.555], [1.561, 2.355, 15.562], [1.577, 18.397, 15.537], [4.621, 14.472, 15.525], [4.791, 10.545, 15.494], [4.521, 6.42, 15.752], [4.73, 2.158, 15.535], [4.754, 18.593, 15.546], [3.299, 16.598, 15.562], [3.171, 12.451, 15.847], [3.311, 8.518, 15.464], [3.324, 4.216, 15.357], [3.068, 0.116, 15.438], [0.175, 16.45, 15.909], [0.485, 12.567, 15.422], [0.256, 8.385, 15.712], [0.218, 4.6, 15.484], [0.477, 0.266, 14.606], [1.836, 16.478, 17.64], [1.642, 12.385, 17.678], [1.836, 8.383, 17.606], [1.75, 4.243, 17.49], [1.611, 0.238, 17.474], [4.554, 16.473, 17.721], [4.811, 12.428, 17.6], [4.603, 8.319, 17.651], [4.647, 4.288, 17.564], [4.712, 0.22, 17.46], [3.202, 14.37, 17.605], [3.259, 10.441, 17.578], [3.137, 6.263, 17.726], [3.19, 2.186, 17.497], [3.167, 18.603, 17.575], [0.287, 14.493, 17.57], [0.253, 10.286, 17.634], [0.34, 6.33, 17.565], [0.226, 2.302, 17.689], [0.257, 18.449, 17.667], [1.731, 14.428, 19.656], [1.731, 10.365, 19.656], [1.731, 6.302, 19.656], [1.731, 2.239, 19.656], [1.731, 18.491, 19.656], [4.664, 14.428, 19.656], [4.664, 10.365, 19.656], [4.664, 6.302, 19.656], [4.664, 2.239, 19.656], [4.664, 18.491, 19.656], [3.197, 16.46, 19.656], [3.198, 12.397, 19.656], [3.198, 8.334, 19.656], [3.198, 4.271, 19.656], [3.198, 0.208, 19.656], [0.265, 16.46, 19.656], [0.265, 12.397, 19.656], [0.265, 8.334, 19.656], [0.265, 4.271, 19.656], [0.265, 0.208, 19.656], [1.731, 16.46, 21.711], [1.731, 12.397, 21.711], [1.731, 8.334, 21.711], [1.731, 4.271, 21.711], [1.731, 0.208, 21.711], [4.664, 16.46, 21.711], [4.664, 12.397, 21.711], [4.664, 8.334, 21.711], [4.664, 4.271, 21.711], [4.664, 0.208, 21.711], [3.198, 14.428, 21.711], [3.198, 10.365, 21.711], [3.198, 6.302, 21.711], [3.198, 2.239, 21.711], [3.197, 18.491, 21.711], [0.265, 14.428, 21.711], [0.265, 10.365, 21.711], [0.265, 6.302, 21.711], [0.265, 2.239, 21.711], [0.265, 18.491, 21.711]]}, "notes_on_the_results": {"warnings": ["The ceramic's top, from which the height is taken, is at its highest B, and 0.33 Å above the bare face's. Of the atoms in its outer 1 Å, 9 of 24 B have risen by 0.14 to 0.34 Å. The rest have kept their heights within 0.1 Å."]}, "run_times": ["search of a film's placings with PET-MAD (192 atoms): 137 s on 16 vCPUs (Intel Xeon).", "r²SCAN+rVV10 relaxation of a slab, 5 runs (80 to 192 atoms): 62 to 1,627 s each on 16 vCPUs (AMD EPYC, Intel Xeon)."]}